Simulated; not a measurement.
{"formula": "RbCeCuSe3", "space_group": "Cmcm", "property": "electric field gradients and quadrupole couplings", "method": {"name": "r²SCAN+rVV10", "program": "dft", "known_error": "In our tests on 74 crystals, 83 quadrupole couplings of various elements lay typically 10% from the measured ones, and within 25% four times in five, though small ones can be far off."}, "notes": ["The gradients are for atoms at rest. Vzz is the tensor's principal value of largest size. A coupling is the size of eQVzz/h, for the isotope's tabulated quadrupole moment Q (Stone, IAEA, INDC(NDS)-0833, 2021). A site's number counts its element's sites in the structure's order.", "Spin–orbit coupling is left out, which can move the gradients at and beside Ce. In our tests it moved some heavy elements' by next to nothing, and Bi's in Bi₂Se₃ by over half.", "The remaining notes are on the crystal's structure and ground state.", "r²SCAN leaves the 4f electron of trivalent Ce at the Fermi level, which can make an insulator a metal. A partly filled 4f shell has several states in r²SCAN, and a calculation can end in one that is up to 0.1 eV per atom above the lowest.", "r²SCAN+rVV10 puts Cu's and Ag's filled d levels too high, so such a compound's gap is typically 0.6 to 1.1 eV too narrow, and can close."], "caution": "The crystal's structure or ground state is in some doubt; see the notes after the results.", "structure": {"cell": {"a": 4.15, "b": 14.789, "c": 10.767}, "sites": [["Rb", "4c", 0, 0.2571, 0.25], ["Ce", "4a", 0, 0, 0], ["Cu", "4c", 0, 0.5346, 0.25], ["Se", "4c", 0, 0.9398, 0.25], ["Se", "8f", 0, 0.3752, 0.5626]], "relaxed_in": "r²SCAN+rVV10", "starting_structure": "a calculated one from the Alexandria database"}, "values": {"sites": {"Rb": {"Vzz_1e21_V_per_m2": -1.52, "asymmetry": 0.77, "isotope": "87Rb", "quadrupole_coupling_size_MHz": 4.89, "highest_NQR_line_MHz": 2.67}, "Ce": {"Vzz_1e21_V_per_m2": null}, "Cu": {"Vzz_1e21_V_per_m2": 0.26, "asymmetry": 0.33, "Vzz_axis": "along b", "isotope": "63Cu", "quadrupole_coupling_size_MHz": 1.4, "highest_NQR_line_MHz": 0.71}, "Se1": {"Vzz_1e21_V_per_m2": 10.1, "asymmetry": 0.69}, "Se2": {"Vzz_1e21_V_per_m2": 9.92, "asymmetry": 0.06}}}, "ground_state": {"method": "r²SCAN+rVV10", "program": "dft", "energy_above_hull_meV_per_atom": 0, "magnetic_order": "none"}, "notes_on_the_results": {"notes": ["In 10²¹ V/m², Vzz comes out as +4.1 (asymmetry 0.63) at Ce. That isn't given as a value, since the f shell may be partly filled, and this calculation can't be relied on for which of its orbitals are filled.", "By Löwdin's projections, Cu's d orbitals hold 9.74 electrons, and dxy + dx²−y² − (dxz + dyz)/2 − dz² is −0.02, with z along the axis of Vzz. These counts move charge from anions to cations, so they compare only between sites with like neighbours, and to about 0.03 electron. A positive imbalance makes Vzz more positive, but uneven p orbitals, which aren't counted, often outweigh it.", "The remaining notes are on the crystal's structure and ground state.", "Its Ce comes out tetravalent, with no moment, which is doubtful in a compound without N, O, F or Cl: in our tests Ce was trivalent in all 30 such compounds that had a gap and a measured structure, though most of their formulas ask for that. So the real crystal, if it exists, may have moments on Ce, and then a narrower gap or none, whatever the method's usual error."]}, "run_times": {"this_property": ["r²SCAN+rVV10 single point with electric field gradients (12 atoms, 120 k-points): 2.0 min on 4 vCPUs (Intel Xeon).", "r²SCAN+rVV10 single point (12 atoms, 120 k-points): 1.9 min on 4 vCPUs (Intel Xeon).", "Together these used 16 vCPU-minutes."]}}